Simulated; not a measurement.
{"formula": "La4CN", "space_group": "P2/m", "property": "plasma frequency and Fermi velocity", "method": {"name": "r²SCAN+rVV10", "program": "The DFT code and BoltzTraP2 26.3.1", "known_error": "In our tests on 28 metals, its plasma frequencies missed the measured ones by 13% in the median and were mostly too high, most of all in the magnets Fe and FeSn, at 1.7 and 2.6 times the measured."}, "notes": ["BoltzTraP2 interpolated the bands from 2730 irreducible k-points. The sums over the Fermi surface are at 300 K, without spin–orbit coupling. The plasma frequency is Drude's, unscreened. All electrons are taken to have one mean free path λ, which isn't calculated. Correlations that make electrons heavier are left out.", "These are the figures of the magnetic order that is given, and can change much with that order.", "The remaining notes are on the crystal's structure and ground state.", "r²SCAN+rVV10 can give a metal moments that are too large, or that the real one lacks, and can choose the wrong order."], "caution": "The crystal's structure or ground state is in some doubt; see the notes after the results.", "structure": {"cell": {"a": 6.402, "b": 3.704, "c": 7.396, "beta": 115.07}, "sites": [["La", "2m", 0.2347, 0, 0.7875], ["La", "2n", 0.2746, 0.5, 0.2145], ["C", "1a", 0, 0, 0], ["N", "1e", 0.5, 0.5, 0]], "relaxed_in": "r²SCAN+rVV10", "starting_structure": "a calculated one from the Alexandria database"}, "values": {"plasma_frequency_eV": 2.85, "rms_fermi_velocity_1e5_m_per_s": 3.64, "resistivity_times_mean_free_path_1e-16_ohm_m2": 23.6, "lowest_plasma_frequency_eV": 2.4, "highest_plasma_frequency_eV": 3.24, "resistivity_times_mean_free_path_along_best_axis_1e-16_ohm_m2": 19.5, "resistivity_times_mean_free_path_along_worst_axis_1e-16_ohm_m2": 30.1, "spin_polarisation_of_current_percent": 0}, "ground_state": {"method": "r²SCAN+rVV10", "program": "dft", "energy_above_hull_meV_per_atom": 3, "magnetic_order": "ferromagnetic", "kind_of_order_is_decided_in_this_method": false}, "notes_on_the_results": {"notes": ["The plasma frequency is 3.24 eV along a, 2.84 along b and 2.40 normal to the ab plane, with a root mean square of 2.85.", "The resistivity times λ is 19.5 × 10⁻¹⁶ Ω m² at 5° from a, 23.6 along b and 30.1 at 5° from the normal to the ab plane, with a harmonic mean of 23.6.", "The mean plasma frequency is 2.01 eV for the majority spin and 2.02 eV for the minority spin, which add in squares. In these sums the two spins have 0.26 and 0.36 states per eV and atom, with root-mean-square velocities of 3.98 and 3.37 × 10⁵ m/s. With one relaxation time, the current's spin polarisation is 0%.", "The remaining notes are on the crystal's structure and ground state.", "The crystal's strongest bonds, judged by their lengths, formed layers before its relaxation, and now form a three-dimensional network."]}, "run_times": {"this_property": ["r²SCAN+rVV10 single point with band energies, 8 runs (6 atoms, 616 k-points, spin-polarised): from 35 s (bands at 320 k-points) to 61 s (bands at 1,365 k-points) on 16 vCPUs, summing to 6.1 min.", "BoltzTraP2, band interpolation and Boltzmann transport, 4 runs (6 atoms, 10 bands): from 3 s (138 irreducible k-points) to 38 s (2,730 irreducible k-points) on 4 vCPUs (AMD EPYC), summing to 52 s.", "Together these used 1.7 vCPU-hours."]}}